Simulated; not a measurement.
{"material": "amorphous Be₀.₆Zr₀.₄O₁.₄ on InP", "family": "amorphous insulators on silicon, germanium and other cubic channels", "design": {"channel": "InP", "host": "Be", "guest": "Zr", "share": 0.4, "nitrogen": 0}, "what": "one cell of amorphous Be₀.₆Zr₀.₄O₁.₄", "formula": "Be30Zr20O70", "method": "Quenched from the melt with the learned potential PET-MAD, which also gave the vibrations, and relaxed with its cell in r²SCAN (our DFT code). The gap with vibrations is from one snapshot, so its difference from the gap at rest is noisy. A gap is at Γ. It passes over one filled level for every 20 anions, and up to as many empty ones that are spread over fewer than ten atoms. The optical permittivity is from r²SCAN in VASP.", "check_against_measurements": {"summary": "This method failed its check, against internal photoemission from one group on 12 channels and photoemission from seven groups on silicon. Between channels, a change in the insulator's conduction edge over the channel's valence edge was 0.68 eV off (root mean square), where 0.5 was allowed and predicting no change gives 0.70. A change of insulator was 0.69 eV off for electrons, against 0.64, and 0.87 for holes, against 0.92. Without silica, both were about twice as far off as predicting no change. Against internal photoemission, the conduction edges of insulators other than silica lay 0.5 eV too low on silicon, on average, and 0.5 eV too high on germanium. Barriers for holes were 0.7 eV too high on average, and Al₂O₃'s and HfO₂'s on silicon 0.9 to 2.3 eV too high. Nine of the alloy channels weren't compared, SiGe among them. The channel's gap, which the barrier for electrons subtracts, is unchecked, as are the density, the permittivity and the bonds.", "properties": {}}, "caveats": ["By our own rule, a cell is partly crystallised if its cations' strongest Bragg peak is over half a perfect crystal's. Glassy ones have 0.15 to 0.4 of it, and some lie between.", "The hybrid's gaps of these glasses can miss those of real films by about 2 eV either way. Silica's is 9.9 eV against a measured 8.9 (Afanas'ev and Stesmans, 2000)."], "quench_ps": 14.4, "partly_crystallised": false, "density_g_cm3": 4.202, "optical_permittivity_zz": 3.826, "gap_ev": {"r2scan": 4.519, "hse06": 5.639, "dielectric_dependent_pbe0": 6.522, "dielectric_dependent_pbe0_with_vibrations": 6.532}, "cations": {"Be": {"anions_around": 3.633, "median_bond_angstrom": 1.614}, "Zr": {"anions_around": 6.5, "median_bond_angstrom": 2.125}}, "largest_force_left_ev_angstrom": 0.031, "structure_from_learned_potential": {"lattice_angstrom": [[10.836, 0.0, 0.0], [0.0, 10.836, 0.0], [0.0, 0.0, 10.836]], "sites_fractional": [["O", 0.1017, 0.5146, 0.1253], ["O", 0.383, 0.1363, 0.4456], ["Zr", 0.7899, 0.5602, 0.2668], ["O", 0.7203, 0.315, 0.5019], ["O", 0.4559, 0.7228, 0.8073], ["Be", 0.7913, 0.82, 0.1792], ["Be", 0.3079, 0.1916, 0.8958], ["O", 0.0148, 0.7174, 0.5857], ["O", 0.4083, 0.3994, 0.3865], ["Zr", 0.9321, 0.0615, 0.4203], ["O", 0.5523, 0.979, 0.3164], ["O", 0.6713, 0.1379, 0.9659], ["Be", 0.5848, 0.7094, 0.1065], ["O", 0.0103, 0.2837, 0.1959], ["Be", 0.5259, 0.0949, 0.965], ["O", 0.26, 0.0905, 0.9974], ["Be", 0.8033, 0.2955, 0.386], ["O", 0.8559, 0.5751, 0.086], ["O", 0.5485, 0.8868, 0.5555], ["Be", 0.4111, 0.3638, 0.9038], ["Be", 0.0143, 0.3427, 0.3388], ["Zr", 0.0971, 0.1427, 0.0996], ["Be", 0.341, 0.0936, 0.124], ["Be", 0.5254, 0.1956, 0.7397], ["Be", 0.807, 0.687, 0.9893], ["O", 0.9471, 0.6544, 0.3427], ["O", 0.0125, 0.233, 0.6818], ["O", 0.6336, 0.4594, 0.2096], ["Be", 0.3916, 0.5371, 0.045], ["O", 0.1553, 0.5036, 0.6843], ["Zr", 0.4876, 0.5567, 0.3126], ["O", 0.6777, 0.2111, 0.7324], ["O", 0.1787, 0.7461, 0.8235], ["Zr", 0.1501, 0.8564, 0.5822], ["O", 0.6562, 0.554, 0.4328], ["Be", 0.729, 0.4538, 0.563], ["Zr", 0.6448, 0.731, 0.5127], ["O", 0.8514, 0.0953, 0.5886], ["O", 0.2178, 0.1393, 0.7875], ["O", 0.2709, 0.8752, 0.4276], ["Be", 0.9184, 0.1359, 0.7124], ["Be", 0.9352, 0.7561, 0.4595], ["Zr", 0.6083, 0.3173, 0.0797], ["Be", 0.917, 0.9501, 0.0995], ["O", 0.8505, 0.5121, 0.6186], ["Zr", 0.3107, 0.616, 0.7472], ["O", 0.0354, 0.9334, 0.7443], ["O", 0.1513, 0.063, 0.5322], ["O", 0.8939, 0.8989, 0.2362], ["O", 0.6956, 0.722, 0.219], ["Be", 0.2405, 0.8556, 0.1489], ["O", 0.5158, 0.8351, 0.1236], ["Zr", 0.9667, 0.4189, 0.0447], ["Be", 0.8169, 0.1615, 0.9907], ["Zr", 0.5318, 0.2574, 0.4393], ["O", 0.445, 0.4723, 0.806], ["O", 0.297, 0.59, 0.9534], ["O", 0.6571, 0.6712, 0.9799], ["O", 0.4614, 0.215, 0.8783], ["O", 0.6341, 0.4491, 0.6773], ["Be", 0.4828, 0.4249, 0.6679], ["Be", 0.6781, 0.3507, 0.7779], ["O", 0.4592, 0.6152, 0.1434], ["Zr", 0.2463, 0.0477, 0.3497], ["O", 0.2716, 0.3338, 0.8938], ["O", 0.0724, 0.0325, 0.2686], ["O", 0.4059, 0.5262, 0.5947], ["O", 0.8071, 0.2979, 0.0787], ["O", 0.4768, 0.9611, 0.9171], ["O", 0.4834, 0.121, 0.1034], ["Zr", 0.9687, 0.5952, 0.7167], ["O", 0.5894, 0.2275, 0.2654], ["O", 0.2839, 0.8347, 0.0121], ["O", 0.4503, 0.406, 0.0383], ["Be", 0.8722, 0.2102, 0.1859], ["Be", 0.7206, 0.1003, 0.8283], ["O", 0.0189, 0.2279, 0.4342], ["O", 0.3212, 0.9592, 0.2005], ["Be", 0.4312, 0.8771, 0.0217], ["O", 0.2166, 0.2902, 0.5862], ["O", 0.2874, 0.9342, 0.6985], ["O", 0.1138, 0.4461, 0.3814], ["O", 0.8215, 0.1687, 0.3175], ["Zr", 0.5386, 0.8887, 0.7487], ["Be", 0.334, 0.7427, 0.4416], ["Be", 0.0327, 0.8822, 0.2814], ["O", 0.0378, 0.9552, 0.9909], ["Zr", 0.1153, 0.6092, 0.2748], ["Be", 0.5037, 0.8549, 0.2648], ["Be", 0.2385, 0.7138, 0.95], ["Be", 0.0908, 0.2142, 0.5583], ["O", 0.289, 0.614, 0.3635], ["O", 0.7113, 0.9505, 0.7959], ["O", 0.2525, 0.1784, 0.2084], ["Zr", 0.8872, 0.8995, 0.8566], ["Be", 0.551, 0.0933, 0.2283], ["O", 0.4835, 0.064, 0.7005], ["O", 0.049, 0.2618, 0.9613], ["Be", 0.571, 0.9904, 0.4591], ["O", 0.7977, 0.7989, 0.4723], ["O", 0.6267, 0.1098, 0.503], ["O", 0.4626, 0.2825, 0.6335], ["O", 0.1315, 0.792, 0.2128], ["O", 0.8253, 0.8416, 0.0347], ["Be", 0.7241, 0.1749, 0.5861], ["Zr", 0.6018, 0.5871, 0.8263], ["O", 0.6558, 0.7131, 0.6962], ["O", 0.8943, 0.0945, 0.0955], ["O", 0.8672, 0.1091, 0.8473], ["Zr", 0.2573, 0.4544, 0.5002], ["O", 0.2765, 0.713, 0.5822], ["O", 0.6684, 0.4101, 0.9048], ["Zr", 0.1202, 0.3344, 0.793], ["Zr", 0.3205, 0.1192, 0.63], ["Zr", 0.1909, 0.9517, 0.8634], ["O", 0.0179, 0.8801, 0.4319], ["O", 0.8734, 0.4059, 0.3322], ["O", 0.9945, 0.4663, 0.8626], ["O", 0.4838, 0.7416, 0.3747], ["O", 0.8774, 0.7071, 0.8482]]}, "structure_after_r2scan": {"lattice_angstrom": [[10.926, -0.044, 0.103], [-0.044, 10.811, 0.144], [0.103, 0.144, 10.758]], "sites_fractional": [["O", 0.0961, 0.5218, 0.1275], ["O", 0.3878, 0.1309, 0.4422], ["Zr", 0.79, 0.5594, 0.2683], ["O", 0.7182, 0.3167, 0.4983], ["O", 0.4562, 0.7222, 0.8039], ["Be", 0.7916, 0.8206, 0.1789], ["Be", 0.3083, 0.1899, 0.8938], ["O", 0.0166, 0.7142, 0.585], ["O", 0.4106, 0.4008, 0.387], ["Zr", 0.928, 0.0585, 0.4214], ["O", 0.5562, 0.977, 0.3155], ["O", 0.6714, 0.1393, 0.9677], ["Be", 0.585, 0.71, 0.1057], ["O", 0.0114, 0.2831, 0.1942], ["Be", 0.5253, 0.0972, 0.9657], ["O", 0.2599, 0.0881, 0.9973], ["Be", 0.8034, 0.2949, 0.3839], ["O", 0.8536, 0.5748, 0.0842], ["O", 0.5473, 0.8865, 0.5564], ["Be", 0.4113, 0.362, 0.9044], ["Be", 0.0165, 0.3405, 0.3379], ["Zr", 0.0984, 0.1428, 0.0989], ["Be", 0.3396, 0.0947, 0.1229], ["Be", 0.5233, 0.1949, 0.7379], ["Be", 0.8045, 0.6851, 0.9876], ["O", 0.943, 0.6551, 0.3464], ["O", 0.0155, 0.2326, 0.68], ["O", 0.6349, 0.4582, 0.2145], ["Be", 0.3931, 0.5335, 0.0487], ["O", 0.1581, 0.5007, 0.6835], ["Zr", 0.4896, 0.5585, 0.3163], ["O", 0.6752, 0.2114, 0.7314], ["O", 0.1809, 0.7443, 0.8294], ["Zr", 0.15, 0.8557, 0.5838], ["O", 0.661, 0.5573, 0.4353], ["Be", 0.7263, 0.4564, 0.5589], ["Zr", 0.6471, 0.7358, 0.5117], ["O", 0.8486, 0.0983, 0.5904], ["O", 0.218, 0.1395, 0.7873], ["O", 0.2698, 0.8757, 0.4272], ["Be", 0.915, 0.1414, 0.7109], ["Be", 0.9346, 0.7579, 0.4617], ["Zr", 0.6111, 0.3187, 0.0814], ["Be", 0.919, 0.951, 0.0966], ["O", 0.848, 0.5081, 0.6196], ["Zr", 0.3118, 0.6144, 0.7494], ["O", 0.0361, 0.9298, 0.7443], ["O", 0.1535, 0.0625, 0.5324], ["O", 0.8949, 0.8966, 0.2345], ["O", 0.6947, 0.7219, 0.2204], ["Be", 0.2412, 0.8568, 0.1519], ["O", 0.5151, 0.8337, 0.1258], ["Zr", 0.9674, 0.4212, 0.0463], ["Be", 0.8168, 0.1627, 0.9906], ["Zr", 0.5318, 0.2577, 0.4369], ["O", 0.4455, 0.4719, 0.8052], ["O", 0.3002, 0.5873, 0.9579], ["O", 0.6559, 0.6716, 0.9789], ["O", 0.4606, 0.214, 0.8768], ["O", 0.6305, 0.4504, 0.6737], ["Be", 0.4823, 0.4264, 0.6656], ["Be", 0.6767, 0.3515, 0.774], ["O", 0.4613, 0.6117, 0.1446], ["Zr", 0.2443, 0.0504, 0.3496], ["O", 0.2726, 0.3322, 0.8931], ["O", 0.0714, 0.0336, 0.268], ["O", 0.4048, 0.527, 0.5924], ["O", 0.8082, 0.2985, 0.0781], ["O", 0.479, 0.9625, 0.919], ["O", 0.4814, 0.1219, 0.1041], ["Zr", 0.9638, 0.591, 0.717], ["O", 0.5912, 0.2246, 0.2629], ["O", 0.2858, 0.8326, 0.0154], ["O", 0.4537, 0.4045, 0.0376], ["Be", 0.8736, 0.2094, 0.1843], ["Be", 0.7201, 0.1012, 0.8295], ["O", 0.0194, 0.2235, 0.4328], ["O", 0.3193, 0.9618, 0.2], ["Be", 0.4302, 0.8787, 0.0261], ["O", 0.2188, 0.287, 0.5786], ["O", 0.2848, 0.9341, 0.6993], ["O", 0.1135, 0.444, 0.3821], ["O", 0.822, 0.1684, 0.3177], ["Zr", 0.5403, 0.8902, 0.7511], ["Be", 0.3324, 0.7431, 0.4423], ["Be", 0.0318, 0.8839, 0.2813], ["O", 0.0373, 0.9553, 0.9914], ["Zr", 0.1119, 0.6109, 0.2786], ["Be", 0.5082, 0.8527, 0.2673], ["Be", 0.2421, 0.7111, 0.9547], ["Be", 0.0932, 0.2108, 0.5553], ["O", 0.286, 0.6166, 0.3655], ["O", 0.7112, 0.9522, 0.7957], ["O", 0.2522, 0.1817, 0.2061], ["Zr", 0.8851, 0.8991, 0.8542], ["Be", 0.551, 0.0917, 0.2263], ["O", 0.4816, 0.0636, 0.6992], ["O", 0.0471, 0.2621, 0.9606], ["Be", 0.568, 0.9926, 0.4587], ["O", 0.8003, 0.8091, 0.4766], ["O", 0.6263, 0.11, 0.5026], ["O", 0.4619, 0.2833, 0.6312], ["O", 0.1303, 0.7948, 0.2158], ["O", 0.8245, 0.8425, 0.0333], ["Be", 0.7214, 0.1756, 0.585], ["Zr", 0.6018, 0.5858, 0.8262], ["O", 0.6589, 0.7123, 0.6948], ["O", 0.8953, 0.0953, 0.0948], ["O", 0.8652, 0.1112, 0.8471], ["Zr", 0.2552, 0.4575, 0.5022], ["O", 0.2761, 0.7139, 0.5854], ["O", 0.6711, 0.4107, 0.9013], ["Zr", 0.1217, 0.3305, 0.793], ["Zr", 0.3205, 0.118, 0.6285], ["Zr", 0.19, 0.9482, 0.8657], ["O", 0.018, 0.882, 0.4333], ["O", 0.8769, 0.4052, 0.3284], ["O", 0.9974, 0.4659, 0.8627], ["O", 0.4832, 0.7417, 0.3772], ["O", 0.8745, 0.7061, 0.8464]]}, "run_times": ["r²SCAN and HSE06 on the channel's crystal in our DFT code (8 atoms): 28 s on 16 vCPUs (AMD EPYC).", "melt, quench and vibrations of the glass with PET-MAD, 6 runs (120 atoms): 2,564 to 3,360 s each on 4 vCPUs (AMD EPYC).", "r²SCAN relaxation of the glass in our DFT code, 6 runs (120 atoms): 174 to 343 s each on 16 vCPUs (AMD EPYC, Intel Xeon).", "levels of the glass in our DFT code, once with HSE06 and twice with dielectric-dependent PBE0, 6 runs (120 atoms): 174 to 747 s each on 16 vCPUs (AMD EPYC, Intel Xeon).", "melt and quench of the insulator on the channel with PET-MAD, 10 runs (268 atoms): 1,334 to 3,686 s each on 16 vCPUs (AMD EPYC).", "r²SCAN relaxation of the stack in our DFT code, 10 runs (268 atoms): 171 to 715 s each on 16 vCPUs (AMD EPYC, Intel Xeon)."]}